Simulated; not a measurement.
{"formula": "Mg2GeSe4", "space_group": "I-42m", "property": "lattice thermal conductivity", "of": {"temperature_K": 600}, "method": {"name": "the phonons' Boltzmann equation with three-phonon, four-phonon and isotope scattering, and wave-like tunnelling between branches, on forces from r²SCAN+rVV10", "program": "The DFT code, phono3py 4.13 and FourPhonon 1.3, with our own scripts for the force constants", "known_error": "In our test of r²SCAN near 300 K on 44 crystals that are bonded in three dimensions, it lay typically 13% above single crystals' measured values and 50% above polycrystals', and one in ten was off by a factor of 2."}, "notes": ["The crystal is taken as perfectly ordered, and any mixing of its elements on one kind of site, as in a solid solution, would usually lower the conductivity, and greatly if their masses differ widely.", "The conductivity is a mean over directions, for the perfect lattice as it is at 0 K, whether or not that survives to this temperature.", "The force constants were fitted to the forces in 148 randomly displaced supercells, with Born charges found by perturbation theory with r²SCAN.", "The strongest bonds set the cubic forces' share, which says little of a loosely held atom.", "The carriers' medians are weighted by the heat that each mode carries, and that of the free path needn't be the product of the other two. These medians follow whichever modes still carry the heat, so more scattering can raise them.", "Branches are counted from the lowest at each wavevector.", "The phonons' mesh has 1,694 wavevectors, and a listed mode's share of the heat is that of all its equivalent wavevectors together. The modes nearest Γ also stand for the longer waves that the mesh misses, so their shares, and those of the lowest frequencies, depend on the mesh. The four-phonon rates are sampled at random, so the lifetime and share of a mode that is scattered mostly that way can be far off.", "Tunnelling between branches is in the conductivity, and is left out of the shares of the heat and of the medians.", "Wavevectors q are in the reciprocal axes of the conventional cell.", "The remaining notes are on the crystal's structure and ground state.", "The gap in r²SCAN+rVV10 is typically 20 to 30% too narrow, by our tests."], "caution": "The crystal's structure or ground state is in some doubt; see the notes after the results.", "structure": {"cell": {"a": 6.124, "c": 10.111}, "sites": [["Mg", "4d", 0, 0.5, 0.25], ["Ge", "2a", 0, 0, 0], ["Se", "8i", 0.2382, 0.2382, 0.113]], "relaxed_in": "r²SCAN+rVV10", "starting_structure": "a calculated one from the Alexandria database"}, "values": {"conductivity_W_per_m_K": 1.9, "conductivity_by_axis_W_per_m_K": {"a": 1.6, "b": 1.6, "c": 2.4}, "isotopically_pure_conductivity_W_per_m_K": 1.9, "conductivity_in_100_nm_grains_W_per_m_K": 1.5, "conductivity_by_axis_within_one_100_nm_grain_W_per_m_K": {"a": 1.3, "b": 1.3, "c": 1.8}, "frequency_below_which_heat_is_carried_in_100_nm_grains_cm-1": {"50%": 43, "90%": 130}, "percent_of_heat_by_the_lowest_three_branches_in_100_nm_grains": 67, "lattice_thermal_diffusivity_mm2_per_s": 1.3, "isochoric_heat_capacity_MJ_per_m3_K": 1.5, "heat_carriers": {"median_free_path_nm": 16, "median_speed_km_per_s": 1.8, "median_lifetime_ps": 8.3, "percent_of_heat_capacity_that_carries_half_the_heat": 1.9}, "frequency_below_which_heat_is_carried_cm-1": {"50%": 37, "90%": 109}, "percent_of_heat_by_frequency_cm-1": {"0 to 20": 20, "20 to 40": 35, "40 to 60": 18, "60 to 80": 5, "80 to 100": 8, "100 to 120": 5, "120 to 140": 2, "140 to 160": 3, "over 160": 4}, "percent_of_heat_by_branch": {"1": 29, "2": 27, "3": 18, "4": 2, "5": 2, "6": 5, "7 to 21": 18}, "modes_that_carry_the_most_heat": [{"branch": 3, "at": "q = (1/11, 0, 1/7)", "equivalent_wavevectors": 8, "frequency_cm-1": 26, "speed_km_per_s": 3.6, "lifetime_ps": 22, "percent_of_heat": 2.6}, {"branch": 2, "at": "q = (1/11, 0, 0)", "equivalent_wavevectors": 4, "frequency_cm-1": 11, "speed_km_per_s": 2.3, "lifetime_ps": 79, "percent_of_heat": 2.3}, {"branch": 3, "at": "q = (1/11, 0, 0)", "equivalent_wavevectors": 4, "frequency_cm-1": 18, "speed_km_per_s": 3.4, "lifetime_ps": 35, "percent_of_heat": 2.3}, {"branch": 2, "at": "q = (1/11, 0, 1/7)", "equivalent_wavevectors": 8, "frequency_cm-1": 16, "speed_km_per_s": 2.3, "lifetime_ps": 44, "percent_of_heat": 2.2}, {"branch": 3, "at": "q = (0, 0, 1/7)", "equivalent_wavevectors": 2, "frequency_cm-1": 15, "speed_km_per_s": 3.1, "lifetime_ps": 73, "percent_of_heat": 1.8}, {"branch": 3, "at": "q = (1/11, 1/11, 1/7)", "equivalent_wavevectors": 8, "frequency_cm-1": 32, "speed_km_per_s": 3.4, "lifetime_ps": 14, "percent_of_heat": 1.4}, {"branch": 1, "at": "q = (1/11, 1/11, 1/7)", "equivalent_wavevectors": 8, "frequency_cm-1": 12, "speed_km_per_s": 1.9, "lifetime_ps": 42, "percent_of_heat": 1.3}, {"branch": 1, "at": "q = (2/11, 1/11, 1/7)", "equivalent_wavevectors": 16, "frequency_cm-1": 21, "speed_km_per_s": 2.2, "lifetime_ps": 19, "percent_of_heat": 1.3}], "heat_capacity_weighted_anharmonic_linewidth_percent_of_frequency": 2.9, "that_linewidth_without_four_phonon_scattering_percent": 1.8, "cubic_forces_at_classical_thermal_displacements_percent_of_harmonic": 26, "four_phonon_percent_of_heat_carrying_phonons_scattering": 19, "tunnelling_percent_of_conductivity": 8}, "ground_state": {"method": "r²SCAN+rVV10", "program": "dft", "energy_above_hull_meV_per_atom": 58, "magnetic_order": "none"}, "notes_on_the_results": {"notes": ["The conductivity would be 24% higher without four-phonon scattering, and unchanged in the relaxation-time approximation.", "Our own correction for the longest sound waves, which phono3py's mesh samples poorly, gives 8% of the conductivity.", "The grains' walls are taken to scatter every phonon. The conductivity in grains includes 0.15 W/(m K) of tunnelling, which was calculated again with the walls' scattering added to the modes' widths. The values by axis within one grain include tunnelling.", "Tunnelling isn't calculated again for the mean values without four-phonon scattering and with one isotope of each element, but is held at 0.14 W/(m K).", "By the fitted force constants, the lowest optical mode at Γ is 66 cm⁻¹, with 90% of its kinetic energy on Se; and the lowest mode of the waves that double the cell, at q = (1/2, 1/2, 0), is 35 cm⁻¹, with 72% of its kinetic energy on Se, 15% on Mg and 14% on Ge. Under 40 cm⁻¹ the fit can be off by tens of cm⁻¹, and can hide a weak instability. A mode can be low because its atoms are heavy, so these shares needn't show which atom is held most loosely.", "A separate calculation of its harmonic spectrum, by frozen waves, found no imaginary mode at its own wavevectors.", "The remaining notes are on the crystal's structure and ground state.", "The crystal lies 58 meV per atom above another structure of this formula, one from the Materials Project in space group Pnma."]}, "run_times": {"this_property": ["Drawing of randomly displaced supercells: 1 s on 4 vCPUs (Intel Xeon).", "r²SCAN+rVV10 single point, 108 runs: from 4 s (35 atoms, 2×2×2 k-mesh) to 20 s (35 atoms, 12 k-points) on 16 vCPUs, summing to 18 min.", "r²SCAN+rVV10 single point, 44 runs: from 12 s (21 atoms, 9 k-points) to 27 s (28 atoms, 2×2×2 k-mesh) on 4 vCPUs (Intel Xeon), summing to 14 min.", "r²SCAN DFPT permittivity and Born charges with their ground state (7 atoms, 75 k-points, further k-points of its own for the field's response): 48 s on 4 vCPUs (Intel Xeon).", "phono3py and FourPhonon, phonon Boltzmann transport with three-phonon scattering and randomly sampled four-phonon processes, after a fit of force constants to given forces (7 atoms, 1,694 three-phonon q-points): 4.2 min on 16 vCPUs (Intel Xeon).", "Together these used 6.8 vCPU-hours."]}}